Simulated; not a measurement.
{"film": "amorphous In–Zn oxide (In:Zn = 1:1)", "defect": "one added H", "method": "Plane-wave PAW DFT in VASP 6.6.1, with the potentials In_d, Ga_d_GW, Zn, O and H, at 450 eV, in a periodic amorphous cell of about 72 metal atoms, made self-consistent at the one k-point (¼, ¼, ¼). Each run begins with a rough one in PBEsol, which in a charged cell gives a BRMIX warning, as it starts from neutral atoms. Every run is a single point at a structure that r²SCAN relaxed in our DFT code, in a cell that a learned potential had quenched. A defect's structure is a minimum from a search about one site. It needn't be the lowest there, nor its charge the stable one. The cell has one defect for about 100 O, and a uniform background cancels any charge. Its O are matched to the perfect film's by the least movement, which also names any vacant site, and a distance from the defect is from the nearest of that site and its H. r²SCAN and LAK are meta-GGAs, and HSE06 is a screened hybrid. A quadrupole coupling, as NMR sees it, is C_Q = eQV_zz/h, where V_zz is the largest principal value in size of the electric field gradient at the nucleus, with the atoms at rest and no spin. η is that tensor's asymmetry, from 0 to 1, and near 1 the sign of C_Q means little. Q is 2.85783 for ²H, −25.58 for ¹⁷O, 772 for ¹¹⁵In, 107 for ⁷¹Ga and 122 for ⁶⁷Zn, in mb (Pyykkö, Mol. Phys. 116, 1328, 2018), the last good to 8%. The cores are frozen, so their polarisation is left out. The atoms described are any H, any hydroxyl's O, the nearest metal to any H on metal and, where electrons are trapped, the nearby metal or pair of metals whose spheres gain most s electrons in r²SCAN. Beside an H, those must also match the metals that hold the electrons in our DFT code. If that leaves no O or no metal, the most changed one is added, which is that within 4 Å whose 1s level the defect moves most, up or down. In, Ga and Zn count as bonded to O within 2.65, 2.35 and 2.5 Å, and to H within 2.45, 2.2 and 2.25, and H to O within 1.3.", "film's_making": "The film is modelled by 7 cubic, periodic and stoichiometric cells of 162 atoms, with no surface and no hydrogen of their own. A learned potential cooled each from a melt, at 10 K/ps from 1,900 to 700 K, at no pressure. 5 more of this film's cells were dropped for beginning to crystallise. r²SCAN relaxed the cells to zero pressure, though a cube keeps a shear stress of about 1 GPa, and aged them: it put a vacancy (neutral, and +2) or a proton at each O, or a hydride beside each metal atom, relaxed, undid that and relaxed again, and kept any form that was over 0.04 eV lower with no O–O or metal–metal bond. A wider search can still find lower ones. A sputtered or ALD film isn't made so, and its structure may differ.", "known_errors": "Against PySCF's r²SCAN with all electrons in 11 small molecules, the gradients at In, Ga and Zn were on average 10 to 12% too small with the usual potentials, and 2 to 4% with semicore ones, which free the next s and p shells. With either they were about 4% too small at O, and 3% too large at H. In four cells of amorphous InGaZnO₄, semicore potentials raised In's by 10%, Ga's by 9% and Zn's by 4%. No value here is corrected for that. In five defects' cells with the usual potentials, a cutoff of 600 eV or four k-points moved an element's in r²SCAN by under 1% on average. No larger cell was tried, and no second code has repeated a film.", "lab_check": "Against seven measured couplings of Zn, Ga and O in crystalline oxides and hydroxides, r²SCAN's median miss was 20%, which misses our bar of 15%, LAK's 20% and HSE06's 18%. r²SCAN's were 20 to 26% too small at three Ga, 43% at the one Zn, and up to 17% too large at three O. With semicore potentials, which we tried afterwards, its median miss was 18%. We found none at In or H, or in a film.", "series": "Quadrupole couplings: added H atoms in amorphous In–Zn oxide (In:Zn = 1:1)", "cell": {"name": "cell 1, site 76", "atoms_with_no_defect": "In36 Zn36 O90", "side_Å": 12.82, "film's_density_g/cm³": 6.32}, "charge": "−1", "hydrogen_is": "H on metal", "atoms_within_4_Å_of_the_defect_or_described_below,_by_their_numbers_in_this_cell,_xyz_in_Å": "H 162: 0.00 0.00 0.00; Zn 69: 0.60 -1.28 0.88; In 4: -0.65 0.06 -1.76; Zn 56: 2.36 0.49 -0.83; O 109: 2.43 -0.50 0.86; O 98: -1.07 2.00 1.67; O 150: -1.31 -2.04 -1.44; O 94: -0.34 -1.17 2.57; O 73: 1.48 -0.04 -2.46; O 113: -2.66 0.56 -1.02; O 154: -0.66 2.36 -1.67; O 141: 1.91 2.31 -0.04; Zn 43: 0.64 2.84 1.37; In 19: -2.23 2.40 -0.06; O 87: 0.82 -3.14 0.64; Zn 53: 2.38 0.34 2.58; In 18: -1.04 0.73 3.39; In 27: -3.23 -1.59 -0.76; Zn 46: -2.18 -1.98 2.38; O 153: -1.23 0.03 -3.74; In 8: -0.83 -3.85 -0.41", "about_this_form": ["This form came from a search for H on metal, which usually isn't the lowest at this charge: in r²SCAN a hydroxyl beside a metal–metal bond is often lower."], "nuclei": [{"nucleus": "²H of atom 162", "is": "an H on metal", "neighbours_(and_how_many_O_each_metal_has)": "Zn at 1.66 Å (3 O), In at 1.88 Å (5 O); nearest O at 2.62 and 2.81 Å", "C_Q_MHz": {"r²SCAN": 0.065, "LAK": 0.068, "HSE06": 0.068}, "η": {"r²SCAN": 0.22, "LAK": 0.21, "HSE06": 0.22}}, {"nucleus": "¹⁷O of atom 150", "is": "the most changed O within 4 Å", "neighbours_(and_how_many_O_each_metal_has)": "In at 2.09 Å (6 O), In at 2.14 Å (6 O), In at 2.23 Å (5 O)", "from_the_defect_Å": 2.82, "in_the_perfect_film": "Zn at 2.03 Å (4 O), In at 2.17 Å (5 O), In at 2.20 Å (6 O), In at 2.41 Å (6 O)", "moved_from_there_Å": 0.98, "in_the_perfect_film_in_r²SCAN": {"C_Q_MHz": 3.98, "η": 0.81}, "C_Q_MHz": {"r²SCAN": 4.19, "LAK": 3.81, "HSE06": 4.48}, "η": {"r²SCAN": 0.23, "LAK": 0.23, "HSE06": 0.24}}, {"nucleus": "⁶⁷Zn of atom 69", "is": "the nearest metal to an H on metal", "neighbours": "O at 1.89, 1.93 and 1.99 Å; H at 1.66 Å; nearest metal Zn at 2.95 Å", "from_the_defect_Å": 1.66, "in_the_perfect_film": "O at 1.91, 1.93, 1.97 and 2.03 Å; nearest metal In at 3.02 Å", "moved_from_there_Å": 0.22, "in_the_perfect_film_in_r²SCAN": {"C_Q_MHz": 11.3, "η": 0.42}, "C_Q_MHz": {"r²SCAN": 20.6, "LAK": 20.8, "HSE06": 20.8}, "η": {"r²SCAN": 0.45, "LAK": 0.46, "HSE06": 0.47}}], "other_atoms_within_4_Å": {"columns": "the atom (and its neighbours), its distance from the defect in Å, C_Q in MHz in the perfect film in r²SCAN, the same here in r²SCAN, LAK and HSE06, and η here in r²SCAN", "rows": ["In 4 (5 O and 1 H, was 5 O) 1.88 147 -223 -225 -237 0.51", "Zn 56 (4 O) 2.55 15.4 -17.1 -17.4 -17.9 0.62", "O 109 (Zn4) 2.62 1.97 1.90 1.81 1.96 0.27", "O 98 (In2Zn) 2.81 4.48 4.83 4.51 5.05 0.70", "O 94 (In2Zn2) 2.84 -1.16 1.02 -1.01 1.07 0.88", "O 73 (InZn3) 2.87 3.23 2.72 2.52 2.89 0.53", "O 113 (In4) 2.90 -1.66 2.11 1.95 2.26 0.68", "O 154 (In4) 2.97 -1.47 1.10 1.01 1.22 0.75", "O 141 (In2Zn2) 3.00 2.61 2.80 2.68 2.91 0.24", "Zn 43 (4 O) 3.22 32.9 31.7 32.2 32.0 0.20", "In 19 (6 O) 3.28 157 148 146 156 0.73", "O 87 (In2Zn) 3.30 5.20 5.53 5.10 5.81 0.72", "Zn 53 (4 O) 3.53 -21.7 -22.4 -22.7 -23.6 0.47", "In 18 (6 O) 3.62 23 24 24 27 0.73", "In 27 (6 O) 3.68 146 -211 -209 -225 0.93", "Zn 46 (4 O) 3.79 -19.9 -21.6 -21.9 -22.8 0.36", "O 153 (InZn2) 3.94 4.14 3.55 3.27 3.72 0.76", "In 8 (6 O) 3.96 320 -159 -158 -167 0.86"]}, "run_times": ["r²SCAN ground state, with core levels and field gradients, in VASP, 2 runs (162 to 163 atoms): 546 to 947 s each on 16 vCPUs (AMD EPYC, Intel Xeon).", "LAK ground state, with core levels and field gradients, in VASP (163 atoms): 649 s on 16 vCPUs (Intel Xeon).", "HSE06 ground state, with core levels and field gradients, in VASP (163 atoms): 2,162 s on 16 vCPUs (Intel Xeon)."]}